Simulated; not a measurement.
{"formula": "Mn3Rh4Ge", "space_group": "I4/mmm", "property": "Bader charges", "method": {"name": "r²SCAN, with Bader's analysis of the density", "program": "our DFT code", "known_error": "In our tests on over 100 crystals, our DFT code's and VASP's mean charges of an element differed by 0.01 e in the median, and by about 0.3 e at most, in perchlorates, where our DFT code's match a calculation with all the electrons."}, "notes": ["A Bader charge is not an oxidation state: in a salt it's usually smaller, and in an alloy it also counts how the atoms share the space.", "Our own script averages the atoms' charges, and gives any maximum of the density on a bond between two like atoms of a non-metal or metalloid to those atoms.", "Electrons between the atoms, as in an electride, count as an atom's unless the density has a maximum there.", "The remaining notes are on the crystal's structure and ground state.", "r²SCAN can give a metal moments that are too large, or that the real one lacks, and can choose the wrong order.", "r²SCAN's large moments on Mn made several metals' volumes over 5% too large in our tests."], "values": {"mean_charges_e": {"Mn": 0.84, "Rh": -0.72, "Ge": 0.35}, "mean_basin_volumes_Å3": {"Mn": 10.2, "Rh": 16.8, "Ge": 12.7}}, "structure": {"cell": {"a": 4.273, "c": 12.127}, "sites": [["Mn", "2a", 0, 0, 0], ["Mn", "4e", 0, 0, 0.2494], ["Rh", "8g", 0, 0.5, 0.1221], ["Ge", "2b", 0, 0, 0.5]], "relaxed_in": "r²SCAN", "starting_structure": "a calculated one from the Alexandria database"}, "ground_state": {"method": "r²SCAN", "program": "our DFT code", "energy_above_hull_meV_per_atom": 3, "magnetic_order": "ferromagnetic"}, "run_times": {"this_property": ["Our DFT code, r²SCAN single point with Bader charges (8 atoms, 800 k-points, spin-polarised): 65 s on 4 vCPUs (AMD EPYC)."]}}